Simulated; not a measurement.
{"material": "amorphous Ti₀.₇B₀.₃O₁.₅₉N₀.₁₈ on GaN", "family": "amorphous insulators on GaN and silicon carbide", "design": {"channel": "GaN", "host": "Ti", "guest": "B", "share": 0.3, "nitrogen": 0.1}, "what": "one cell of amorphous Ti₀.₇B₀.₃O₁.₅₉N₀.₁₈", "formula": "Ti28B12N6O65", "method": "Quenched from the melt with the learned potential PET-MAD, which also gave the vibrations, and relaxed with its cell in r²SCAN (our DFT code). The gap with vibrations is from one snapshot, so its difference from the gap at rest is noisy. A gap is at Γ. It passes over one filled level for every 20 anions, and up to as many empty ones that are spread over fewer than ten atoms. The optical permittivity is from r²SCAN in VASP.", "check_against_measurements": {"summary": "Barriers for holes were compared with 18 photoemission values from three groups, mostly of simple oxides on GaN. A change of insulator within one group's values was 0.63 eV off, against 1.03 eV for predicting no change, but among the metal oxides alone it was hardly better than predicting no change. Barriers for electrons failed the same check (1.6 eV off, no better than no change), and oxynitrides, the interface's own dipole and the other properties are unchecked.", "properties": {"barrier for holes": {"bar": "missed, with an error in a change of 0.63 eV, where 0.5 was allowed and predicting no change gives 1.03", "least_change_taken_as_resolved": "0.65 eV"}}, "failed": {"barrier for electrons": "an error in a change of 1.63 eV, against a bar of 0.50 and 1.60 for predicting no change"}}, "known_limit": "Against 12 measured cases on GaN and SiC, ten of this method's conduction edges were within about 0.8 eV, as often high as low. MgO's was about 3 eV too low, and that of an oxide of Al and Ti 1.5 eV too high. So a change in the barrier for electrons between insulators was no better than predicting none.", "caveats": ["By our own rule, a cell is partly crystallised if its cations' strongest Bragg peak is over half a perfect crystal's. Glassy ones have 0.15 to 0.4 of it, and some lie between.", "The hybrid's gaps of these glasses can miss those of real films by about 2 eV either way. Silica's is 9.9 eV against a measured 8.9 (Afanas'ev and Stesmans, 2000), and MgO's barriers on GaN are 2.3 eV for holes and 0.1 for electrons, against a measured 1.2 and 2.8 (Supardan and colleagues, 2019)."], "quench_ps": 14.7, "partly_crystallised": false, "gap_ev": {"r2scan": 2.862, "hse06": 4.055, "dielectric_dependent_pbe0": 4.695, "dielectric_dependent_pbe0_with_vibrations": 4.576}, "cations": {"B": {"anions_around": 3.0, "median_bond_angstrom": 1.376}, "Ti": {"anions_around": 5.143, "median_bond_angstrom": 1.916}}, "largest_force_left_ev_angstrom": 0.04, "structure_from_learned_potential": {"lattice_angstrom": [[11.343, 0.0, 0.0], [0.0, 11.343, 0.0], [0.0, 0.0, 11.343]], "sites_fractional": [["O", 0.3949, 0.1151, 0.4445], ["O", 0.4712, 0.3591, 0.3532], ["O", 0.1502, 0.9604, 0.7051], ["O", 0.5988, 0.1838, 0.2729], ["Ti", 0.9908, 0.938, 0.6295], ["Ti", 0.7969, 0.9667, 0.8762], ["B", 0.1987, 0.5106, 0.3141], ["Ti", 0.2602, 0.8214, 0.6449], ["O", 0.5972, 0.3792, 0.1113], ["O", 0.9789, 0.7174, 0.4144], ["N", 0.3509, 0.3534, 0.9488], ["Ti", 0.6858, 0.2004, 0.7258], ["O", 0.8484, 0.8766, 0.5474], ["O", 0.9336, 0.497, 0.7316], ["O", 0.0517, 0.026, 0.1323], ["Ti", 0.6217, 0.0455, 0.1266], ["B", 0.3507, 0.5709, 0.1943], ["O", 0.3566, 0.6739, 0.135], ["O", 0.6552, 0.6355, 0.0674], ["B", 0.5349, 0.5199, 0.7549], ["O", 0.1907, 0.2035, 0.4684], ["Ti", 0.7381, 0.5583, 0.4216], ["O", 0.6936, 0.8878, 0.7522], ["Ti", 0.6039, 0.7495, 0.758], ["O", 0.3106, 0.7763, 0.9481], ["O", 0.3738, 0.4636, 0.1331], ["Ti", 0.1286, 0.7658, 0.9163], ["O", 0.5611, 0.5594, 0.4729], ["O", 0.78, 0.7902, 0.9541], ["O", 0.4643, 0.7582, 0.3811], ["O", 0.9938, 0.6697, 0.865], ["O", 0.3769, 0.8463, 0.7632], ["N", 0.0829, 0.3304, 0.9843], ["Ti", 0.8518, 0.6333, 0.9463], ["O", 0.5724, 0.7995, 0.5952], ["O", 0.1061, 0.5689, 0.2667], ["O", 0.1612, 0.6869, 0.0462], ["O", 0.9969, 0.3414, 0.5493], ["O", 0.9056, 0.2361, 0.0891], ["Ti", 0.2139, 0.0997, 0.7423], ["Ti", 0.5366, 0.8839, 0.327], ["Ti", 0.9948, 0.3421, 0.7019], ["O", 0.5012, 0.1633, 0.0681], ["Ti", 0.8559, 0.8214, 0.3696], ["O", 0.6926, 0.3897, 0.3988], ["O", 0.5487, 0.2205, 0.8138], ["O", 0.7239, 0.6474, 0.7634], ["O", 0.6529, 0.9764, 0.9877], ["Ti", 0.7703, 0.4865, 0.726], ["N", 0.1415, 0.4323, 0.7551], ["Ti", 0.6801, 0.2342, 0.4101], ["Ti", 0.6382, 0.4917, 0.9967], ["Ti", 0.1939, 0.3221, 0.8723], ["O", 0.6047, 0.8775, 0.1772], ["O", 0.3527, 0.1974, 0.2641], ["O", 0.4327, 0.9994, 0.2712], ["O", 0.3065, 0.5633, 0.961], ["Ti", 0.6343, 0.7944, 0.0278], ["B", 0.3914, 0.0986, 0.3217], ["O", 0.3282, 0.9352, 0.5371], ["Ti", 0.9273, 0.1023, 0.1988], ["Ti", 0.4738, 0.6879, 0.5261], ["B", 0.0456, 0.7094, 0.5147], ["O", 0.7286, 0.7251, 0.3901], ["O", 0.7888, 0.5409, 0.565], ["O", 0.9049, 0.9939, 0.3497], ["Ti", 0.6952, 0.9229, 0.5843], ["O", 0.809, 0.3157, 0.7136], ["N", 0.5238, 0.7794, 0.9069], ["O", 0.5967, 0.4401, 0.6845], ["Ti", 0.0725, 0.2874, 0.4148], ["B", 0.3454, 0.4632, 0.0113], ["O", 0.333, 0.1179, 0.6399], ["O", 0.3796, 0.3754, 0.5504], ["B", 0.0177, 0.9759, 0.0273], ["O", 0.3181, 0.6996, 0.5626], ["O", 0.9999, 0.2044, 0.2969], ["O", 0.1813, 0.7166, 0.7627], ["Ti", 0.317, 0.3011, 0.4154], ["B", 0.4029, 0.8009, 0.8728], ["Ti", 0.5305, 0.4004, 0.5159], ["B", 0.3504, 0.051, 0.5404], ["B", 0.2894, 0.6719, 0.0282], ["Ti", 0.435, 0.2152, 0.9262], ["O", 0.0977, 0.2117, 0.7556], ["O", 0.9203, 0.5956, 0.0812], ["N", 0.774, 0.487, 0.9088], ["O", 0.5992, 0.2514, 0.5489], ["B", 0.9009, 0.0754, 0.4416], ["O", 0.9195, 0.9378, 0.7662], ["O", 0.6939, 0.0727, 0.625], ["Ti", 0.0804, 0.5816, 0.7322], ["O", 0.3113, 0.5611, 0.3072], ["N", 0.1888, 0.395, 0.3636], ["O", 0.5329, 0.5047, 0.8741], ["O", 0.289, 0.1479, 0.877], ["B", 0.9916, 0.2864, 0.039], ["O", 0.4918, 0.6199, 0.7022], ["O", 0.0689, 0.6077, 0.571], ["O", 0.089, 0.8142, 0.5618], ["O", 0.8193, 0.1641, 0.4366], ["Ti", 0.9586, 0.627, 0.2348], ["O", 0.0926, 0.9155, 0.9566], ["O", 0.9035, 0.9946, 0.996], ["Ti", 0.5002, 0.2916, 0.2014], ["O", 0.7647, 0.0731, 0.1745], ["O", 0.8965, 0.7828, 0.2236], ["O", 0.7648, 0.117, 0.8359], ["O", 0.8562, 0.5355, 0.3109], ["O", 0.637, 0.9529, 0.4264], ["O", 0.9758, 0.071, 0.5369]]}, "structure_after_r2scan": {"lattice_angstrom": [[11.25, 0.156, -0.294], [0.156, 11.592, 0.124], [-0.294, 0.124, 11.255]], "sites_fractional": [["O", 0.4109, 0.0653, 0.4411], ["O", 0.4649, 0.374, 0.3432], ["O", 0.1483, 0.9583, 0.7235], ["O", 0.6197, 0.2163, 0.284], ["Ti", 0.9859, 0.9357, 0.6491], ["Ti", 0.7941, 0.9683, 0.8858], ["B", 0.1864, 0.5151, 0.3109], ["Ti", 0.2463, 0.8133, 0.6481], ["O", 0.5962, 0.3855, 0.1053], ["O", 0.9526, 0.7317, 0.4249], ["N", 0.354, 0.3461, 0.9465], ["Ti", 0.6866, 0.2056, 0.7213], ["O", 0.8445, 0.8776, 0.5648], ["O", 0.9331, 0.4919, 0.7212], ["O", 0.0514, 0.0081, 0.157], ["Ti", 0.6116, 0.0349, 0.1279], ["B", 0.3514, 0.5567, 0.1918], ["O", 0.3861, 0.6517, 0.1313], ["O", 0.6807, 0.6318, 0.0481], ["B", 0.5389, 0.528, 0.746], ["O", 0.197, 0.2022, 0.4444], ["Ti", 0.7191, 0.5762, 0.4261], ["O", 0.6909, 0.8946, 0.7557], ["Ti", 0.6099, 0.754, 0.7556], ["O", 0.3177, 0.7647, 0.9507], ["O", 0.3616, 0.4479, 0.1344], ["Ti", 0.1266, 0.7467, 0.9284], ["O", 0.5396, 0.5732, 0.4653], ["O", 0.7902, 0.7967, 0.9556], ["O", 0.4465, 0.7851, 0.3816], ["O", 0.9937, 0.6549, 0.8703], ["O", 0.3681, 0.8415, 0.7633], ["N", 0.0804, 0.316, 0.9723], ["Ti", 0.8483, 0.6361, 0.9523], ["O", 0.5691, 0.8116, 0.5912], ["O", 0.0866, 0.5815, 0.296], ["O", 0.182, 0.6597, 0.0485], ["O", 0.0034, 0.3433, 0.5345], ["O", 0.903, 0.2216, 0.0687], ["Ti", 0.218, 0.0954, 0.7327], ["Ti", 0.5716, 0.8539, 0.3273], ["Ti", 0.9948, 0.3413, 0.6883], ["O", 0.5116, 0.1674, 0.0687], ["Ti", 0.834, 0.852, 0.3774], ["O", 0.6881, 0.4131, 0.4112], ["O", 0.5534, 0.2309, 0.8072], ["O", 0.7313, 0.6509, 0.7794], ["O", 0.6482, 0.971, 0.9864], ["Ti", 0.772, 0.4874, 0.7324], ["N", 0.1425, 0.4287, 0.7539], ["Ti", 0.6959, 0.2586, 0.4217], ["Ti", 0.6488, 0.4892, 0.9904], ["Ti", 0.1944, 0.3118, 0.8658], ["O", 0.6042, 0.8585, 0.1672], ["O", 0.3783, 0.1894, 0.2738], ["O", 0.4934, 0.0112, 0.2606], ["O", 0.3289, 0.5553, 0.9518], ["Ti", 0.644, 0.7926, 0.0233], ["B", 0.4252, 0.0864, 0.3218], ["O", 0.2959, 0.9231, 0.5366], ["Ti", 0.9205, 0.0977, 0.1913], ["Ti", 0.4608, 0.702, 0.5227], ["B", 0.0277, 0.7153, 0.5233], ["O", 0.6926, 0.7388, 0.3755], ["O", 0.7732, 0.5696, 0.5711], ["O", 0.9089, 0.0039, 0.3649], ["Ti", 0.6907, 0.9318, 0.5886], ["O", 0.8102, 0.3182, 0.7056], ["N", 0.5281, 0.7747, 0.9013], ["O", 0.5973, 0.4505, 0.6748], ["Ti", 0.0715, 0.2884, 0.3969], ["B", 0.3493, 0.4534, 0.0082], ["O", 0.3281, 0.1034, 0.6239], ["O", 0.3742, 0.372, 0.5378], ["B", 0.0125, 0.9563, 0.0536], ["O", 0.3087, 0.6963, 0.5644], ["O", 0.9912, 0.2075, 0.2828], ["O", 0.1743, 0.7095, 0.7699], ["Ti", 0.3174, 0.3013, 0.3985], ["B", 0.403, 0.7936, 0.8722], ["Ti", 0.5218, 0.412, 0.508], ["B", 0.3423, 0.0284, 0.5308], ["B", 0.3114, 0.6573, 0.0235], ["Ti", 0.4439, 0.2158, 0.9201], ["O", 0.1045, 0.2127, 0.7432], ["O", 0.9244, 0.6216, 0.0943], ["N", 0.7882, 0.4791, 0.9102], ["O", 0.5986, 0.2651, 0.5463], ["B", 0.9073, 0.0833, 0.4552], ["O", 0.9195, 0.934, 0.7868], ["O", 0.6861, 0.0805, 0.6185], ["Ti", 0.0771, 0.5774, 0.7355], ["O", 0.2961, 0.5646, 0.2949], ["N", 0.1853, 0.3934, 0.341], ["O", 0.5406, 0.504, 0.8647], ["O", 0.3026, 0.1466, 0.865], ["B", 0.9886, 0.2716, 0.0218], ["O", 0.4988, 0.6315, 0.6965], ["O", 0.0578, 0.612, 0.5739], ["O", 0.0751, 0.8141, 0.5741], ["O", 0.8357, 0.18, 0.4447], ["Ti", 0.9404, 0.6487, 0.2553], ["O", 0.0764, 0.8811, 0.9912], ["O", 0.8995, 0.9951, 0.0174], ["Ti", 0.506, 0.2998, 0.1995], ["O", 0.7543, 0.0668, 0.183], ["O", 0.8682, 0.8054, 0.2353], ["O", 0.7657, 0.1169, 0.834], ["O", 0.8339, 0.5574, 0.3129], ["O", 0.6791, 0.9451, 0.4136], ["O", 0.9774, 0.0696, 0.5584]]}, "run_times": ["r²SCAN and HSE06 on the channel's crystal in our DFT code (4 atoms): 11 s on 16 vCPUs (Intel Xeon).", "melt, quench and vibrations of the glass with PET-MAD, 6 runs (111 atoms): 938 to 2,331 s each on 4 vCPUs (AMD EPYC, Intel Xeon).", "r²SCAN relaxation of the glass in our DFT code, 6 runs (111 atoms): 244 to 857 s each on 16 vCPUs (AMD EPYC, Intel Xeon).", "levels of the glass in our DFT code, once with HSE06 and twice with dielectric-dependent PBE0, 6 runs (111 atoms): 307 to 549 s each on 16 vCPUs (AMD EPYC, Intel Xeon).", "melt and quench of the insulator on the channel with PET-MAD, 10 runs (295 atoms): 966 to 1,908 s each on 16 vCPUs (AMD EPYC, Intel Xeon).", "r²SCAN relaxation of the stack in our DFT code, 10 runs (385 atoms): 382 to 1,421 s each on 16 vCPUs (AMD EPYC, Intel Xeon)."]}